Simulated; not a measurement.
{"property": "migration barrier of a dopant or an impurity", "host": "C", "host_structure": "diamond-cubic", "guest": "Hf", "defect": "interstitial Hf", "charge": 1, "unpaired_electrons": 1, "choice_of_charge": "A rough first look in r²SCAN tried the charges +4, +3, +2, +1 and 0, and set aside +4 and +3, for which it had no lowest form that held its carriers. This one was taken as the lowest of the rest over part of the gap. It needn't be the stable one at a given Fermi level.", "definition": "The highest point of the lowest path that was found on which the guest can travel without end in at least one direction, counted from the defect's lowest form (a form is a relaxed local minimum), at a fixed charge and spin. As for diffusion in equilibrium, the path needn't pass through that form, though a guest that starts there has to get out of it first. The guest may take a host atom's site while that atom stays beside it (within 3.3 Å for the lowest form, unless the path has a lower one, and about 4.7 Å on the way, or 0.3 Å more in the larger cell). It leaves out the energy to form the defect, and any trapping at others.", "method": "Plane-wave PAW DFT in our DFT code, on the host's r²SCAN lattice, with the supercell fixed and all atoms free. Forms were relaxed from many starts and joined by climbing-image elastic bands, in r²SCAN at 420 eV, in 128 sites with one mean-value k-point. The search then went on from its low forms and hops in 432 sites with the Γ point. In all it took 128 relaxations and 137 bands in r²SCAN. r²SCAN's barrier is from single points on the deciding structures, at 520 eV with one mean-value k-point. HSE06's adds to each of those the change from r²SCAN to HSE06 in the 128-site cell, where both relaxed the forms and the bands. HSE06 had no search of its own. The number of unpaired electrons was held, and a path on which it changes could be lower. A charged cell has a uniform background, and no correction, which would nearly cancel in a barrier. There is no zero-point, thermal, spin–orbit or added dispersion term.", "known_errors": "Against measured barriers of interstitials, r²SCAN missed 13 in covalent semiconductors, mostly silicon, by 0.11 eV on average (at worst 0.75 too low); 5 of H, Li and He in TiO₂, SnO₂ and In₂O₃ by 0.42 eV on average (at worst 1.15 too low); and 10 loosely measured ones, most in nitrides, by 0.43 eV on average (at worst 1.15 too low). HSE06 did about as well. None was of a halogen or in HfO₂, ZrO₂ or Al₂O₃, and a measured barrier can include trapping or be along a harder direction. The search can miss a lower form or path. A second one, with other random starts and twice the effort, moved 3 of 97 barriers by over 0.1 eV. VASP, on the same structures, came within 0.02 eV of 18 r²SCAN barriers of closed-shell defects in hosts with a gap, on average, and 0.11 at worst.", "doubts": ["Some of these results are doubtful; see the notes after them."], "migration_barrier_eV": {"r2SCAN": 2.49, "HSE06": 2.5}, "r2SCAN_barrier_is_for_travel": "in all three dimensions", "directions": {"about": "These are r²SCAN's as relaxed, and those by extent count from form A. Directions and planes are in the conventional cell, and stand for their equivalents, which together may span more dimensions than one path does. All but the lowest had a lighter search, and so are upper bounds.", "r2SCAN_barriers_by_extent_of_travel_eV": {"in all three dimensions": 2.47}}, "path": {"about": "Structures and energies here are r²SCAN's as relaxed, before the final single points, and energies count from form A. A letter stands for all of a form's copies by symmetry, and a hop may be taken either way. Up to five of the lowest forms are listed, with those on the path. Other atoms than those named may lie well off their sites.", "forms": {"A": {"r2SCAN_energy_eV": 0.0, "is": "Hf between the sites, with a displaced C atom 2.2 Å from it. Nearest to the guest are 11 C at 1.94 to 2.41 Å."}, "B": {"r2SCAN_energy_eV": 0.09, "is": "Hf 0.7 Å from a site of C, with a displaced C atom 2.4 Å from it. Nearest to the guest are 12 C at 1.99 to 2.46 Å."}, "C": {"r2SCAN_energy_eV": 0.18, "is": "Hf 0.5 Å from a site of C, with a displaced C atom 3.1 Å from it. Nearest to the guest are 7 C at 1.88 to 2.31 Å."}, "D": {"r2SCAN_energy_eV": 0.49, "is": "Hf 0.8 Å from a site of C, with a displaced C atom 2.1 Å from it. Nearest to the guest are 9 C at 1.92 to 2.34 Å."}, "E": {"r2SCAN_energy_eV": 0.54, "is": "Hf 0.3 Å from a site of C, with a displaced C atom 2.8 Å from it. Nearest to the guest are 4 C at 1.87 to 2.05 Å and 2 C at 2.27 to 2.29 Å."}, "F": {"r2SCAN_energy_eV": 2.22, "is": "Hf 0.9 Å from a site of C, with a displaced C atom 2.1 Å from it. Nearest to the guest are 11 C at 1.98 to 2.45 Å."}}, "hops": [{"hop": 1, "between": ["A", "D"], "largest_moves": "C by 0.7 Å", "r2SCAN_energies_along_it_eV": [0.0, 0.32, 0.79, 0.64, 0.49]}, {"hop": 2, "between": ["D", "F"], "largest_moves": "C by 0.8 Å and Hf by 0.5 Å", "r2SCAN_energies_along_it_eV": [0.49, 1.27, 2.47, 2.29, 2.22], "is_the_highest": true, "its_moments_or_occupations_change_on_the_way": true}, {"hop": 3, "between": ["A", "A"], "largest_moves": "C by 0.7 Å, C by 0.7 Å and C by 0.7 Å", "r2SCAN_energies_along_it_eV": [0.0, 0.33, 0.42, 0.46, 0.0]}], "a_sequence_of_hops_that_repeats": [1, 2, 2, 1, 3], "at_the_highest_saddle": "Nearest to the guest are 11 C at 1.94 to 2.42 Å."}, "r2SCAN_as_relaxed_by_sites_in_the_supercell_eV": {"128": 2.32, "432": 2.47, "128, for the larger cell's form and saddle": 2.32}, "structures": {"about": "The cells are the host's r²SCAN ones. The atoms are those within 4.5 Å of the guest, in Å from it, as r²SCAN relaxed them. The saddle needn't lie beside the lowest form.", "space_group": "Fd-3m (227)", "conventional_cell_ang": [[3.56, 0.0, 0.0], [0.0, 3.56, 0.0], [0.0, 0.0, 3.56]], "supercell_ang": [[0.0, 10.68, 10.68], [10.68, 0.0, 10.68], [10.68, 10.68, 0.0]], "lowest_form": ["Hf 0.00 0.00 0.00", "C 0.07 -1.93 -0.13", "C 0.45 0.55 -1.83", "C -1.95 0.20 -0.22", "C -0.41 1.48 1.24", "C 1.47 -0.37 1.26", "C 1.34 1.40 -0.75", "C -1.63 -0.55 -1.35", "C 0.47 0.49 2.08", "C 2.25 0.44 0.22", "C 0.40 2.29 0.21", "C -1.04 -1.80 -1.22", "C -2.39 -0.53 1.02", "C -0.57 -2.44 1.07", "C -1.39 -1.38 1.91", "C 1.27 -2.42 -0.77", "C 1.29 -0.46 -2.54", "C -0.49 -0.47 2.84", "C -2.48 1.40 -0.80", "C -0.51 1.39 -2.57", "C 2.14 -1.38 -1.60", "C -1.43 2.23 -1.62", "C 3.06 -0.49 -0.70", "C -0.53 3.11 -0.71", "C 2.21 -1.38 2.01", "C -1.41 2.24 1.99", "C -2.31 -2.45 -0.61", "C -0.44 -2.37 -2.47", "C 1.32 1.36 2.92", "C -2.38 -0.27 -2.53", "C 2.20 2.24 -1.63", "C 3.10 1.34 1.08", "C 1.30 3.14 1.08", "C -3.25 -1.46 0.18", "C 0.37 -1.38 -3.37", "C -1.48 -3.35 0.26", "C 2.19 2.23 1.97", "C 0.45 -3.32 -1.68", "C -1.42 0.50 -3.44", "C -3.19 0.41 1.93", "C 0.38 -3.20 1.97", "C -3.37 0.55 -1.71", "C 1.27 -2.27 2.85", "C 2.17 -3.19 0.18", "C -2.29 1.30 2.84", "C -3.23 2.24 0.17", "C 3.05 -2.27 1.07", "C 0.38 -1.37 3.73", "C -1.40 0.41 3.73", "C -2.30 3.10 1.06", "C 2.18 0.42 -3.42", "C 0.38 2.25 -3.43", "C 3.06 1.31 -2.51", "C 3.94 -1.38 0.18", "C 1.27 3.12 -2.51", "C -4.14 -0.48 -0.75", "C -1.41 3.99 0.18", "C -0.52 -4.16 -0.71", "C 3.09 -0.48 2.89", "C 3.94 0.41 -1.61", "C -0.51 3.12 2.88", "C -2.29 -2.26 2.83", "C 0.38 3.99 -1.61", "C -0.53 -0.47 -4.26", "C 2.19 0.42 3.77", "C 0.39 2.22 3.77", "C 1.27 -4.07 1.07", "C -4.09 1.31 1.06", "C 3.07 3.11 -0.72", "C 3.96 0.42 1.97", "C 0.38 4.00 1.97"], "highest_saddle": ["Hf 0.00 0.00 0.00", "C 0.88 -1.68 0.43", "C 0.81 0.55 -1.70", "C -0.10 1.45 1.35", "C -1.96 0.20 -0.38", "C -1.39 -0.59 -1.42", "C 1.69 -0.58 1.24", "C 1.65 1.34 -0.65", "C 0.75 0.43 2.15", "C 0.74 2.25 0.33", "C -0.96 -1.80 -1.26", "C -2.10 -0.53 1.06", "C -1.90 1.58 -0.55", "C 2.52 0.36 0.28", "C -1.05 -1.40 2.02", "C -0.14 -2.40 1.24", "C -0.17 1.37 -2.46", "C -1.03 2.27 -1.52", "C 1.61 -0.49 -2.41", "C 1.67 -2.38 -0.59", "C -0.18 -0.49 2.96", "C -0.15 3.13 -0.59", "C -1.96 -2.49 -0.47", "C 2.50 -1.41 -1.48", "C -1.07 2.22 2.12", "C -2.09 -0.31 -2.58", "C -2.95 -1.53 0.29", "C -0.15 -2.38 -2.34", "C -3.07 0.30 -1.59", "C 3.39 -0.52 -0.60", "C -1.07 -3.31 0.38", "C -2.86 0.39 2.03", "C -1.10 0.50 -3.37", "C 0.69 -1.39 -3.24", "C 2.54 -1.42 2.12", "C 1.64 1.28 3.00", "C 0.76 -3.26 -1.47", "C -2.86 2.26 0.31", "C 2.53 2.21 -1.50", "C 1.64 3.09 1.19", "C -1.95 1.28 2.95", "C 3.39 1.27 1.19", "C -1.96 3.12 1.22", "C 2.51 2.17 2.08", "C 0.73 -3.24 2.13", "C -3.87 -0.61 -0.65", "C -1.07 0.39 3.84", "C 0.72 2.23 -3.32", "C 1.62 -2.31 2.99", "C -3.74 1.29 1.16", "C 2.55 -3.24 0.30", "C -1.06 3.99 0.30", "C 0.72 -1.40 3.85", "C 2.52 0.38 -3.30", "C -0.16 -4.13 -0.57", "C -0.20 -0.49 -4.16", "C -1.96 -2.29 2.94", "C 1.61 3.09 -2.39", "C 3.41 -2.31 1.19", "C -0.18 3.10 3.00", "C 0.73 3.99 -1.49", "C 3.40 1.28 -2.39", "C -1.96 3.11 -2.40", "C 0.72 2.18 3.87"]}, "notes_on_the_results": {"doubts": ["In r²SCAN a form with the displaced host atom further from the guest, or the host further rearranged, lies up to 1.2 eV below the lowest compact form. It isn't the zero here, so the barrier may be too low by that much, or the defect may break up before it travels."]}, "warnings_in_any_run_including_those_set_aside": {"cutoff_below_recommended": "The cutoff of 420 eV is below the recommended 500 eV.", "lost_moment": "An atom or the cell lost its initial magnetic moment.", "changed_spin": "The magnetic moment of an atom or the cell changed by 0.2 Bohr magnetons between two SCF runs.", "changed_orbitals": "An atom's p, d or f electrons moved to other orbitals or atoms between two SCF runs.", "changed_order": "The magnetic order differs from the initial order or from that of an earlier SCF run.", "neb_electronic_states": "The barrier may be based on energies from two different electronic states.", "neb_end_point": "The last end point has a residual force of 0.364 eV/Å, so the barrier from this end point is underestimated.", "barrier_in_doubt": "The path is highest at an end point, so it has no barrier, to the accuracy of force_tolerance.", "gap_may_close": "The band gap may be spurious or overestimated because this calculation uses exact exchange with too few k-points."}, "run_times": ["a first look at one charge, with several r²SCAN relaxations side by side, in our DFT code (129 atoms): 427 s on 16 vCPUs (AMD EPYC).", "a stretch of the search, which is many r²SCAN relaxations and elastic bands, in our DFT code, 5 runs (129 to 433 atoms): 1,354 to 6,404 s each on 16 vCPUs (AMD EPYC).", "r²SCAN single point, in our DFT code, 2 runs (129 atoms): 14 to 15 s each on 16 vCPUs (AMD EPYC).", "r²SCAN single point, at the higher cutoff and on the finer mesh, in our DFT code, 4 runs (433 atoms): 120 to 161 s each on 16 vCPUs (AMD EPYC).", "relaxations in r²SCAN and then in HSE06, in our DFT code, 3 runs (129 atoms): 147 to 239 s each on 16 vCPUs (AMD EPYC).", "elastic bands in r²SCAN and then in HSE06, with their ends' relaxations, in our DFT code (129 atoms): 1,070 s on 16 vCPUs (AMD EPYC).", "HSE06 single point, in our DFT code (129 atoms): 81 s on 16 vCPUs (AMD EPYC)."]}